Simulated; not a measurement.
{"guest": "Nb", "face": "Ir(211)", "about": "Nb in place of Ir, from the face inwards. That bears on whether it gathers at the face of a growing film of Ir, or is buried in it. The face was cut from the crystal with a = 3.86 Å. It has (111) terraces three atoms wide, between (100) steps.", "method": "Plane-wave PAW DFT in VASP 6.6.1, with its usual datasets at 450 eV. rev-vdW-DF2 made the structures, from the proposals of the learned potential PET-MAD. RPBE, BEEF-vdW and r²SCAN+rVV10 are single points on those, with all lengths scaled to each one's own lattice. The face is an ideal one, in a small cell with no other defect, and energies are electronic unless they say otherwise. The slab is Ir56, 10.1 Å thick with its lowest 16 atoms held, in a cell of 0.73 nm² by 23.7 Å. Its k-mesh is 3×3 for structures and 4×4 shifted for energies, which are extrapolated from a Gaussian smearing of 0.2 eV, and have a dipole correction. The slab's runs have no spin, and each state was tested for a magnet from one start in rev-vdW-DF2. Against rev-vdW-DF2's, lengths are +0.7% in RPBE, +0.6% in BEEF-vdW, -0.4% in r²SCAN+rVV10. The guest is counted from solid Nb, and the atom that it replaces from solid Ir.", "search": "One Ir atom was replaced in each of 4 of its planes. At each site, PET-MAD relaxed 32 starts up to 1.5 Å off the site, and DFT the lowest one or two that stayed within 2.4 Å of it and left the other atoms on theirs. Any structure in which whole planes of the film had slid was set aside, even if lower, since these values are for the unfaulted film. The guest may be lower between the atoms, on top of the face, or where a neighbour has filled the site, none of which is sought here, and nor is any barrier.", "known_errors": ["Our check against measurements, mostly quoted ones, had only lone atoms in pure metals, with no halogen and only two on a lattice site. It added the interstitials' zero-point energies. For the deepest H's energy against the enthalpy of solution in the bulk, in 14 cases (H), rev-vdW-DF2 was off by a mean 0.11 eV (24% of their mean size), and by 21% in the changes between them, which met our mark. The first figure is 42% in RPBE, 52% in BEEF-vdW and 23% in r²SCAN+rVV10. For the face's state against the deepest, beside the enthalpy of segregation, in 15 cases (C, S, Si and H), rev-vdW-DF2 was off by a mean 0.29 eV (23% of their mean size), and by 56% in the changes between them, which missed our mark. The first figure is 25% in RPBE, 25% in BEEF-vdW and 30% in r²SCAN+rVV10. Those on a lattice site were off by 0.70 eV (50%) and 0.75 eV (79%), against measurements that we had marked beforehand as weak.", "In random samples, the differences between a case's states and tops moved by a mean 0.01 eV (1% of their mean size) and at most 0.10 eV, in 174 cases, with two more k-points each way in rev-vdW-DF2. Lone atoms' formation energies then moved by a mean 0.01 eV (1% of their mean size) and at most 0.14 eV, in 171 cases. The Bader charges' grid wasn't tested.", "Our DFT code, a second code with its own datasets, differed on the energies between states and tops by a mean 0.02 eV (1% of their mean size) and at most 0.14 eV, in 122 cases, and in r²SCAN+rVV10 by a mean 0.02 eV (1% of their mean size) and at most 0.15 eV, in 122 cases. It didn't repeat the formation energies.", "On lattice sites, a larger slab moved those differences in rev-vdW-DF2 by a mean 0.11 eV (13% of their mean size) and at most 0.53 eV, in 18 cases, and the formation energies by a mean 0.09 eV (5% of their mean size) and at most 0.59 eV, in 20 cases.", "Between the atoms, a larger slab moved those differences in rev-vdW-DF2 by a mean 0.08 eV (4% of their mean size) and at most 0.37 eV, in 9 cases, and the formation energies by a mean 0.05 eV (4% of their mean size) and at most 0.20 eV, in 9 cases.", "With three times the starts, on the same potential, 1 of 119 states and 1 of 15 tops were new or over 0.05 eV lower."], "sites": [{"site_under_the_outermost_atoms_Å": 0.0, "the_guest_lies": "in the site", "formation_energy_eV": {"rev-vdW-DF2": -1.76, "RPBE": -1.61, "BEEF-vdW": -1.58, "r²SCAN+rVV10": -1.93, "range": "0.35 eV, 20% of their mean size", "signs": "agree"}, "energy_over_that_at_4.6_Å_eV": {"rev-vdW-DF2": 0.09, "RPBE": 0.19, "BEEF-vdW": 0.23, "r²SCAN+rVV10": 0.05, "range": "0.18 eV, 129% of their mean size", "signs": "agree"}, "in_rev-vdW-DF2": {"move_off_the_site_Å": 0.13, "height_over_the_clean_face's_outermost_atoms_Å": 0.08, "nearest_neighbours_Å": {"Ir": [2.62, 2.64, 2.64, 2.74, 2.74, 2.78, 2.78]}, "bader_charge_e": 1.3, "largest_move_of_a_film_atom_Å": 0.06, "it_and_its_neighbours_Å": "Nb 0.00 0.00 0.08; Ir 1.71 -1.39 -1.34; Ir -0.86 -1.04 -2.19; Ir 0.85 1.05 -2.19; Ir -0.90 2.47 -0.71; Ir -2.60 0.39 -0.71; Ir -1.86 -2.07 0.02; Ir 1.66 2.23 0.02"}}, {"site_under_the_outermost_atoms_Å": 0.7, "the_guest_lies": "in the site", "formation_energy_eV": {"rev-vdW-DF2": -2.05, "RPBE": -1.94, "BEEF-vdW": -1.92, "r²SCAN+rVV10": -2.23, "range": "0.31 eV, 15% of their mean size", "signs": "agree"}, "energy_over_that_at_4.6_Å_eV": {"rev-vdW-DF2": -0.2, "RPBE": -0.13, "BEEF-vdW": -0.11, "r²SCAN+rVV10": -0.25, "range": "0.14 eV, 81% of their mean size", "signs": "agree"}, "in_rev-vdW-DF2": {"move_off_the_site_Å": 0.09, "height_over_the_clean_face's_outermost_atoms_Å": -0.63, "nearest_neighbours_Å": {"Ir": [2.63, 2.63, 2.71, 2.71, 2.74, 2.76, 2.76, 2.77, 2.77]}, "bader_charge_e": 1.44, "largest_move_of_a_film_atom_Å": 0.06, "it_and_its_neighbours_Å": "Nb 0.00 0.00 -0.63; Ir 0.78 -2.42 0.03; Ir 2.53 -0.28 0.03; Ir -0.88 -1.02 -2.98; Ir 0.82 1.07 -2.98; Ir 1.72 -1.40 -2.23; Ir -0.89 2.49 -1.39; Ir -2.62 0.38 -1.39; Ir -1.76 -2.13 -0.70; Ir 1.74 2.15 -0.70"}}, {"site_under_the_outermost_atoms_Å": 2.2, "the_guest_lies": "in the site", "formation_energy_eV": {"rev-vdW-DF2": -2.31, "RPBE": -2.26, "BEEF-vdW": -2.27, "r²SCAN+rVV10": -2.48, "range": "0.22 eV, 9% of their mean size", "signs": "agree"}, "energy_over_that_at_4.6_Å_eV": {"rev-vdW-DF2": -0.46, "RPBE": -0.46, "BEEF-vdW": -0.46, "r²SCAN+rVV10": -0.5, "range": "0.04 eV, 9% of their mean size", "signs": "agree"}, "in_rev-vdW-DF2": {"move_off_the_site_Å": 0.09, "height_over_the_clean_face's_outermost_atoms_Å": -2.16, "nearest_neighbours_Å": {"Ir": [2.59, 2.59, 2.7, 2.72, 2.72, 2.74, 2.75, 2.75, 2.76, 2.76, 2.79, 2.79]}, "bader_charge_e": 1.52, "largest_move_of_a_film_atom_Å": 0.05, "it_and_its_neighbours_Å": "Nb 0.00 0.00 -2.16; Ir -0.92 -1.01 0.04; Ir 0.80 1.10 0.04; Ir -1.74 1.42 -0.67; Ir 1.74 2.09 -2.23; Ir -1.70 -2.12 -2.23; Ir 1.72 -1.41 -3.76; Ir -0.87 2.47 -3.02; Ir -2.59 0.36 -3.02; Ir 0.88 -2.49 -1.38; Ir 2.62 -0.37 -1.38; Ir -0.86 -1.06 -4.59; Ir 0.87 1.06 -4.59"}}, {"site_under_the_outermost_atoms_Å": 4.6, "the_guest_lies": "in the site", "formation_energy_eV": {"rev-vdW-DF2": -1.85, "RPBE": -1.8, "BEEF-vdW": -1.81, "r²SCAN+rVV10": -1.98, "range": "0.18 eV, 10% of their mean size", "signs": "agree"}, "in_rev-vdW-DF2": {"move_off_the_site_Å": 0.02, "height_over_the_clean_face's_outermost_atoms_Å": -4.58, "nearest_neighbours_Å": {"Ir": [2.72, 2.72, 2.72, 2.72, 2.72, 2.72, 2.72, 2.73, 2.74, 2.74, 2.74, 2.74]}, "bader_charge_e": 1.47, "largest_move_of_a_film_atom_Å": 0.05, "it_and_its_neighbours_Å": "Nb 0.00 0.00 -4.58; Ir 0.89 1.03 -2.23; Ir -0.83 -1.08 -2.23; Ir 0.88 1.04 -6.93; Ir -0.84 -1.07 -6.93; Ir -1.73 1.41 -3.02; Ir -0.85 2.46 -5.36; Ir -2.58 0.34 -5.36; Ir 1.74 -1.42 -6.13; Ir 1.74 2.11 -4.58; Ir -1.72 -2.13 -4.58; Ir 2.59 -0.36 -3.77; Ir 0.87 -2.47 -3.77"}}], "run_times": ["rev-vdW-DF2 single points on a crystal at several volumes in VASP, 2 runs (1 atoms): 359 to 382 s each on 16 vCPUs (AMD EPYC).", "RPBE single points on a crystal at several volumes in VASP, 2 runs (1 atoms): 25 to 35 s each on 16 vCPUs (AMD EPYC, Intel Xeon).", "BEEF-vdW single points on a crystal at several volumes in VASP, 2 runs (1 atoms): 226 to 380 s each on 16 vCPUs (AMD EPYC, Intel Xeon).", "r²SCAN+rVV10 single points on a crystal at several volumes in VASP, 2 runs (1 atoms): 80 to 96 s each on 16 vCPUs (AMD EPYC).", "a search with the learned potential PET-MAD, 5 runs (56 atoms): 46 to 59 s each on 16 vCPUs (AMD EPYC, Intel Xeon).", "rev-vdW-DF2 relaxation of a slab in VASP, with the learned potential PET-MAD choosing the steps, 6 runs (56 atoms): 896 to 1,247 s each on 16 vCPUs (AMD EPYC, Intel Xeon).", "rev-vdW-DF2 single point on a slab in VASP, with Bader's charges by critic2, 5 runs (56 atoms): 588 to 791 s each on 16 vCPUs (AMD EPYC, Intel Xeon).", "RPBE, BEEF-vdW and r²SCAN+rVV10 single points on a slab in VASP, 5 runs (56 atoms): 2,446 to 3,618 s each on 16 vCPUs (AMD EPYC, Intel Xeon).", "rev-vdW-DF2 test for spin in VASP, 5 runs (56 atoms): 1,799 to 10,827 s each on 16 vCPUs (AMD EPYC, Intel Xeon)."]}